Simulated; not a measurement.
{"material": "amorphous SiO₂/largely crystalline HfO₂ with an oxide layer of 75% Li and 25% Ga", "family": "dipole layers between amorphous silica and largely crystalline hafnia", "design": {"dopant": "Li", "codopant": "Ga", "share": 25}, "added_cations_1e14_per_cm2": {"Ga": 1.81, "Li": 5.44}, "method": "Learned potentials made this structure. NEP89 quenched the two films, and PET-MAD relaxed them, and then, with every mass set to 25 u, melted the middle of the stack at 5000 K, held it at 3200 K for 4.5 ps, cooled it to 1400 K in 9 ps and then to 100 K, and relaxed it. r²SCAN at 500 eV (PAW, Γ point, dipole correction) then relaxed it for up to 12 steps, towards 0.12 eV/Å. Atoms tagged 0 stayed where the potentials put them, and those tagged 2 moved as one body. The undoped stacks' and crystalline oxides' values were calculated beforehand in the DFT code, with the same PAW files. A threshold shift is the vacuum step of a blank, which is the same stack with a layer of HfO₂, less this stack's.", "check_against_measurements": "This method missed its check: for six elements, differences between mean shifts were 0.32 V off, where 0.25 was allowed and predicting no change gives 0.44. That supports a large change's direction, and not its size. The other quantities are unchecked. No measured shift was compared for Ga. No measured shift was compared for Li.", "limits": "There is no silicon channel, gate metal or fixed charge, and the layer was put at the interface by hand. The potentials have no explicit long-range electrostatics. PET-MAD's energies favour large dipoles more than r²SCAN's do, so it probably exaggerates differences between layers. The slab's free faces can set its gap. The melt's height is fixed by an assumed volume for each oxide, which the added thickness mostly repeats.", "note": "This is one small glass. Its step scatters from glass to glass by 0.6 to 1.2 V, depending on the layer, so only the mean of many is a prediction. A state's shares are as the DFT code divides it among the atoms, and another division would give other shares.", "zero_of_the_shifts": "The blank only adds HfO₂ to HfO₂, which should shift nothing, yet its vacuum step lies 0.26 ± 0.05 V from that of the stack with no layer, for an unknown cause. So the zero of these shifts is unsure by about that much, and those from the blank were mostly more negative than the measured ones.", "threshold_shift_of_all_cells_V": {"mean": -0.715, "standard_error": 0.075, "cells": 126, "mean_from_the_stack_with_no_layer": -0.449}, "r2SCAN": {"vacuum_step_hafnia_less_silica_eV": -0.4, "slab_gap_eV": 3.872, "highest_filled_state_shares": {"Si": 0.0, "O": 0.95, "Hf": 0.04, "Li": 0.0, "Ga": 0.0}, "lowest_empty_state_shares": {"Si": 0.11, "O": 0.59, "Hf": 0.13, "Li": 0.03, "Ga": 0.15}, "threshold_shift_V": -1.532, "largest_force_left_eV_per_angstrom": 0.394, "dopants": {"Ga": {"effective_coordination_number": 3.81, "oxygen_bond_angstrom": 1.853, "share_of_its_oxygens_on_Si": 0.57, "share_of_its_oxygens_on_Hf": 0.43}, "Li": {"effective_coordination_number": 3.48, "oxygen_bond_angstrom": 1.938, "share_of_its_oxygens_on_Si": 0.57, "share_of_its_oxygens_on_Hf": 0.67}}, "Si_O_Si_bridges": 41, "oxygens_on_one_Si": 14, "O_O_bonds": 0}, "structure_from_the_learned_potentials": {"cell_angstrom": [10.5, 10.5, 28.0], "elements": "Si O O O O Si Si O O O Si O Si O O Si Si O Si Si O O O O O O O Si O O Si O O O O O O O Si O Si Si O O Si O Si O O O O Si O O O O Si O O O Si O O Si O O Si O O Si Si Si O Hf Hf O O O O O O O O Hf O Hf O O O O O Hf O Hf O Hf O O O O O Hf Hf O O Hf Hf O O O O O Hf Hf O O O O Hf Hf O O O O Hf Hf O O O O Hf Hf O O Hf Hf O Hf Hf O O O Hf O Li Li O Ga Li Ga O Li Li O Li O O O", "tags": "00000101101101110010101010110010110000110110010101101101111000011010010022122212111111222121212112212111221211122211112212211211122222211221221111111111111111", "positions_angstrom": [[2.89, 8.423, 6.073], [7.888, 6.806, 6.422], [8.286, 2.009, 7.4], [9.665, 8.575, 5.925], [4.387, 8.602, 5.498], [10.448, 2.023, 13.443], [6.776, 9.222, 8.955], [4.24, 3.447, 9.914], [9.834, 6.22, 13.059], [8.072, 8.752, 8.091], [1.81, 8.991, 11.427], [10.212, 3.663, 13.338], [1.938, 3.24, 7.14], [7.367, 9.955, 10.295], [6.174, 8.38, 12.137], [8.692, 5.854, 10.177], [1.843, 8.073, 8.614], [3.144, 2.26, 6.661], [9.871, 7.574, 12.137], [1.388, 6.0, 6.615], [6.237, 1.989, 10.803], [4.971, 0.527, 5.908], [2.349, 4.165, 14.019], [1.742, 9.541, 5.716], [7.218, 6.175, 10.79], [8.966, 5.626, 8.61], [9.694, 7.079, 10.597], [10.179, 5.583, 17.65], [0.643, 9.047, 8.073], [0.4, 2.81, 6.836], [0.471, 1.143, 10.459], [2.182, 4.626, 6.377], [4.685, 4.563, 13.513], [5.451, 5.588, 15.793], [7.006, 9.18, 5.663], [5.868, 2.868, 6.352], [1.496, 6.551, 8.147], [10.315, 5.756, 6.318], [3.402, 3.743, 12.871], [5.954, 7.965, 9.601], [8.16, 8.385, 6.497], [7.404, 9.505, 11.889], [1.374, 1.367, 13.924], [10.125, 0.452, 6.446], [8.85, 5.644, 6.986], [1.916, 1.888, 10.582], [0.329, 9.528, 6.535], [2.196, 7.976, 10.182], [4.987, 1.571, 8.412], [10.146, 1.556, 11.848], [9.149, 4.567, 11.084], [9.874, 1.693, 7.417], [3.12, 9.427, 12.227], [7.094, 0.23, 12.84], [2.157, 7.042, 5.638], [0.898, 10.1, 10.688], [5.897, 7.133, 10.967], [2.568, 4.261, 11.466], [0.842, 8.157, 12.414], [5.635, 9.435, 7.828], [4.702, 1.822, 6.819], [6.578, 3.609, 8.714], [3.113, 8.473, 7.69], [9.177, 4.743, 12.704], [1.833, 6.563, 15.208], [1.97, 3.516, 8.725], [2.669, 3.25, 10.156], [10.328, 1.296, 8.902], [8.047, 4.34, 6.522], [5.56, 2.626, 9.521], [7.188, 3.207, 7.244], [5.518, 9.542, 6.215], [3.424, 2.198, 20.674], [10.423, 0.727, 22.068], [1.55, 7.711, 16.823], [6.919, 2.197, 20.679], [5.168, 4.685, 22.444], [5.174, 7.126, 22.495], [3.507, 6.573, 17.26], [5.175, 9.934, 22.44], [5.073, 3.829, 18.718], [5.168, 8.749, 18.744], [8.46, 9.067, 18.716], [3.951, 2.389, 17.629], [3.453, 8.91, 16.634], [3.484, 5.49, 15.166], [10.42, 4.725, 20.487], [10.418, 7.448, 20.682], [10.429, 9.976, 20.483], [7.416, 1.027, 16.931], [1.676, 9.931, 22.438], [3.424, 9.872, 18.331], [3.421, 4.726, 20.489], [2.967, 5.061, 18.484], [10.421, 2.2, 20.681], [7.032, 4.841, 18.338], [2.529, 0.954, 17.228], [3.422, 7.446, 20.685], [8.669, 4.685, 22.443], [4.972, 0.827, 18.445], [6.926, 7.444, 20.676], [0.93, 0.745, 15.935], [5.177, 7.606, 16.624], [4.903, 2.08, 15.954], [1.676, 1.873, 22.491], [3.424, 0.727, 22.066], [6.394, 4.214, 14.69], [8.668, 7.129, 22.502], [8.751, 8.723, 12.357], [6.567, 2.296, 14.047], [6.267, 9.355, 16.373], [3.428, 9.971, 20.484], [6.922, 5.978, 22.071], [8.67, 3.315, 20.97], [1.184, 5.94, 18.286], [4.788, 10.403, 13.985], [8.845, 5.732, 18.55], [8.415, 3.129, 18.774], [6.921, 0.729, 22.07], [8.671, 8.565, 20.967], [6.543, 6.665, 17.796], [1.669, 4.681, 22.443], [8.676, 9.938, 22.435], [7.391, 3.94, 16.447], [6.092, 0.69, 15.295], [1.671, 8.562, 20.967], [3.207, 4.104, 16.682], [1.74, 8.775, 18.744], [4.479, 7.453, 14.574], [5.169, 1.878, 22.497], [5.171, 3.317, 20.969], [5.175, 8.563, 20.968], [1.665, 7.123, 22.497], [6.922, 9.974, 20.486], [10.417, 5.977, 22.073], [6.792, 10.066, 18.313], [2.096, 3.274, 18.843], [1.672, 3.315, 20.967], [3.419, 5.976, 22.074], [10.242, 4.106, 16.958], [8.67, 1.878, 22.496], [6.923, 4.722, 20.488], [8.823, 2.526, 16.921], [0.745, 9.375, 15.991], [2.948, 6.163, 10.876], [0.38, 2.728, 18.566], [4.537, 6.57, 11.459], [4.501, 8.699, 13.29], [3.072, 0.71, 13.25], [5.789, 1.605, 12.502], [7.765, 4.784, 13.441], [8.433, 7.447, 17.762], [0.756, 5.251, 14.382], [3.971, 2.244, 12.592], [10.193, 9.976, 18.616], [10.292, 1.238, 17.498], [9.656, 1.668, 14.87], [10.098, 6.934, 16.733]]}, "structure_after_r2SCAN": {"cell_angstrom": [10.5, 10.5, 28.0], "elements": "Si O O O O Si Si O O O Si O Si O O Si Si O Si Si O O O O O O O Si O O Si O O O O O O O Si O Si Si O O Si O Si O O O O Si O O O O Si O O O Si O O Si O O Si O O Si Si Si O Hf Hf O O O O O O O O Hf O Hf O O O O O Hf O Hf O Hf O O O O O Hf Hf O O Hf Hf O O O O O Hf Hf O O O O Hf Hf O O O O Hf Hf O O O O Hf Hf O O Hf Hf O Hf Hf O O O Hf O Li Li O Ga Li Ga O Li Li O Li O O O", "tags": "00000101101101110010101010110010110000110110010101101101111000011010010022122212111111222121212112212111221211122211112212211211122222211221221111111111111111", "positions_angstrom": [[2.89, 8.423, 6.073], [7.888, 6.806, 6.422], [8.286, 2.009, 7.4], [9.665, 8.575, 5.925], [4.387, 8.602, 5.498], [10.285, 2.098, 13.263], [6.776, 9.222, 8.955], [4.234, 3.46, 9.914], [9.85, 6.244, 13.026], [8.072, 8.752, 8.091], [1.805, 9.049, 11.387], [10.084, 3.715, 13.265], [1.938, 3.24, 7.14], [7.392, 9.957, 10.295], [6.185, 8.477, 12.092], [8.735, 5.912, 10.166], [1.843, 8.073, 8.614], [3.144, 2.26, 6.661], [9.96, 7.564, 12.097], [1.388, 6.0, 6.615], [6.122, 1.834, 10.759], [4.971, 0.527, 5.908], [2.188, 4.408, 13.871], [1.742, 9.541, 5.716], [7.296, 6.327, 10.793], [8.966, 5.626, 8.61], [9.833, 7.064, 10.548], [10.131, 5.912, 17.204], [0.643, 9.047, 8.073], [0.4, 2.81, 6.836], [0.44, 1.164, 10.427], [2.182, 4.626, 6.377], [4.549, 4.709, 13.338], [5.417, 5.813, 15.541], [7.006, 9.18, 5.663], [5.868, 2.868, 6.352], [1.496, 6.551, 8.147], [10.315, 5.756, 6.318], [3.225, 3.936, 12.757], [5.934, 7.986, 9.574], [8.16, 8.385, 6.497], [7.5, 9.525, 11.894], [1.263, 1.558, 13.705], [10.125, 0.452, 6.446], [8.85, 5.644, 6.986], [1.883, 1.91, 10.589], [0.329, 9.528, 6.535], [2.218, 8.023, 10.167], [4.987, 1.571, 8.412], [10.001, 1.606, 11.702], [9.093, 4.601, 11.056], [9.874, 1.693, 7.417], [3.11, 9.615, 12.106], [7.366, 0.155, 12.994], [2.157, 7.042, 5.638], [0.846, 10.123, 10.676], [5.916, 7.191, 10.958], [2.457, 4.403, 11.319], [0.912, 8.181, 12.4], [5.635, 9.435, 7.828], [4.702, 1.822, 6.819], [6.578, 3.609, 8.714], [3.113, 8.473, 7.69], [9.084, 4.828, 12.671], [1.774, 6.827, 14.918], [1.97, 3.516, 8.725], [2.654, 3.266, 10.149], [10.328, 1.296, 8.902], [8.047, 4.34, 6.522], [5.544, 2.622, 9.514], [7.188, 3.207, 7.244], [5.518, 9.542, 6.215], [3.365, 2.531, 20.327], [10.365, 1.061, 21.72], [1.542, 7.985, 16.522], [6.861, 2.53, 20.332], [5.11, 5.018, 22.097], [5.116, 7.459, 22.148], [3.457, 6.806, 16.953], [5.117, 10.268, 22.093], [5.031, 4.085, 18.35], [5.127, 9.055, 18.384], [8.429, 9.344, 18.389], [4.206, 2.64, 17.062], [3.433, 9.182, 16.33], [3.429, 5.782, 14.897], [10.362, 5.058, 20.14], [10.359, 7.782, 20.335], [10.37, 10.31, 20.136], [7.525, 1.26, 16.613], [1.618, 10.265, 22.091], [3.403, 10.209, 17.991], [3.362, 5.059, 20.141], [2.882, 5.215, 18.128], [10.363, 2.533, 20.334], [6.983, 5.157, 18.001], [2.659, 1.302, 16.804], [3.363, 7.78, 20.337], [8.611, 5.018, 22.095], [5.027, 1.117, 18.082], [6.867, 7.778, 20.328], [0.945, 1.011, 15.7], [5.137, 7.866, 16.361], [5.282, 2.405, 15.482], [1.617, 2.206, 22.143], [3.366, 1.06, 21.718], [6.242, 4.277, 14.515], [8.609, 7.462, 22.155], [8.816, 8.674, 12.275], [6.692, 2.504, 13.524], [6.292, 9.604, 15.986], [3.369, 10.304, 20.136], [6.863, 6.312, 21.724], [8.611, 3.648, 20.622], [1.135, 6.207, 17.847], [4.9, 10.786, 13.601], [8.818, 5.983, 18.13], [8.511, 3.417, 18.457], [6.862, 1.063, 21.722], [8.613, 8.898, 20.62], [6.531, 6.982, 17.518], [1.611, 5.014, 22.096], [8.617, 10.271, 22.088], [7.333, 4.143, 16.221], [6.609, 0.828, 14.825], [1.612, 8.896, 20.619], [3.207, 4.288, 16.336], [1.694, 9.14, 18.398], [4.448, 7.715, 14.347], [5.111, 2.211, 22.15], [5.112, 3.65, 20.622], [5.116, 8.896, 20.621], [1.607, 7.457, 22.149], [6.864, 10.308, 20.139], [10.358, 6.31, 21.725], [6.782, 10.341, 17.965], [1.835, 3.604, 18.54], [1.614, 3.648, 20.62], [3.36, 6.31, 21.727], [10.157, 4.527, 16.317], [8.611, 2.211, 22.149], [6.864, 5.056, 20.14], [8.878, 2.861, 16.631], [0.768, 9.666, 15.701], [2.966, 6.215, 10.74], [0.223, 2.726, 18.534], [4.556, 6.586, 11.375], [4.543, 9.0, 13.134], [2.888, 0.882, 12.999], [5.48, 1.706, 12.425], [7.677, 4.975, 13.388], [8.402, 7.746, 17.409], [0.59, 5.284, 14.512], [3.746, 2.436, 12.466], [10.2, 10.173, 18.266], [10.317, 1.532, 17.23], [9.474, 1.681, 14.642], [10.043, 7.324, 16.393]]}, "run_times": ["melt and quench of 2 cells with the learned potential PET-MAD, 64 runs (158 atoms): 2,067 to 6,569 s each on 4 vCPUs (AMD EPYC, Intel Xeon).", "r²SCAN relaxation, 126 runs (158 atoms): 96 to 869 s each on 16 vCPUs (AMD EPYC, Intel Xeon).", "HSE06 single point, 4 runs (158 atoms): 362 to 880 s each on 16 vCPUs (AMD EPYC, Intel Xeon)."]}